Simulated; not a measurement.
{"formula": "MgTiO(BO3)", "space_group": "P2_1/c", "property": "dielectric response", "method": {"name": "r²SCAN+U (U = 1.4 eV on Ti) finite displacements for the vibrations and the Born charges, by forces and Berry phases, and HSE06 perturbation theory for the electronic permittivity, at 0 K, in its magnetic order and averaged over that order's domains", "program": "dft", "known_error": "In our tests of this method on magnetic insulators in which HSE06 gave a value, most of them with a U, the electronic permittivity was typically 5% from the measured one (12 crystals, whose mean errors reached 10%), and the static one typically 7% (15, many measured at room temperature, whose mean errors reached 21%)."}, "notes": ["Perturbation theory here doesn't take r²SCAN with spin, so the electronic permittivity is HSE06's, on the same structure.", "The indices and the reflectance, at normal incidence, hold well below the gap and above the vibrations, and the polarisability is by Clausius and Mossotti's relation. A single permittivity is a mean over directions, and the single index and the reflectance follow from the mean electronic permittivity. The principal indices are listed lowest first, and the birefringence is their spread.", "Tensors have x along a and y in the plane of a and b, and a Born tensor is that of the atom at its site's listed position, with a row for each direction of the field. An element's sites are numbered in the structure's order.", "The listed frequencies are harmonic, at Γ and transverse, with each degenerate set given once. Stability away from Γ wasn't calculated.", "The remaining notes are on the crystal's structure and ground state.", "r²SCAN+U can choose the wrong magnetic order, or give one to a crystal that really has none.", "A U can give moments to a compound with one d electron that really has none, as it does the metal SrVO₃, and VO₂, whose ions really pair.", "With a U, an order of the d orbitals can distort a crystal far more than it really does."], "structure": {"cell": {"a": 3.14, "b": 9.323, "c": 9.982, "beta": 108.22}, "sites": [["Mg", "4e", 0.0642, 0.0982, 0.3093], ["Ti", "4e", 0.3139, 0.6222, 0.569], ["B", "4e", 0.3801, 0.1667, 0.6258], ["O", "4e", 0.1308, 0.0001, 0.8856], ["O", "4e", 0.2555, 0.2349, 0.4931], ["O", "4e", 0.3789, 0.0233, 0.6337], ["O", "4e", 0.4957, 0.7489, 0.2529]], "relaxed_in": "r²SCAN+U (U = 1.4 eV on Ti)", "starting_structure": "a calculated one from the Open Quantum Materials Database"}, "values": {"static_permittivity": 11.4, "electronic_permittivity": 3.36, "ionic_permittivity": 8.01, "refractive_index": 1.83, "principal_refractive_indices": [1.807, 1.827, 1.863], "birefringence": 0.056, "reflectance_below_the_gap": 0.086, "electronic_polarisability_Å3_per_formula_unit": 7.29, "static_permittivity_tensor": [[16.0, 0, -0.61], [0, 8.99, 0], [-0.61, 0, 9.08]], "electronic_permittivity_tensor": [[3.47, 0, -0.01], [0, 3.34, 0], [-0.01, 0, 3.27]], "born_charges_e": [{"site": "Mg", "mean": 2.22, "tensor": [[2.06, -0.02, -0.02], [0, 2.42, 0.15], [0, 0.31, 2.18]]}, {"site": "Ti", "mean": 3.47, "tensor": [[4.61, 0.23, -0.04], [0.12, 3.09, 0.44], [-0.02, 0.22, 2.73]]}, {"site": "B", "mean": 2.15, "tensor": [[0.71, 0.06, 0], [0.03, 2.69, -0.71], [-0.01, -0.09, 3.05]]}, {"site": "O1", "mean": -2.27, "tensor": [[-3.24, 0.15, 0], [0.03, -1.87, 0.14], [-0.04, -0.04, -1.7]]}, {"site": "O2", "mean": -1.93, "tensor": [[-1.61, -0.05, 0.04], [-0.09, -2.04, 0.81], [0.06, 0.63, -2.15]]}, {"site": "O3", "mean": -1.78, "tensor": [[-1.28, -0.03, 0.03], [-0.02, -2.51, 0.23], [0, 0.05, -1.54]]}, {"site": "O4", "mean": -1.87, "tensor": [[-1.26, 0.02, -0.01], [0.01, -1.79, 0.24], [-0.01, -0.05, -2.56]]}], "infrared_active_frequencies_cm-1": [89, 120, 153, 157, 178, 190, 199, 209, 215, 230, 245, 261, 297, 322, 345, 348, 349, 357, 363, 381, 400, 407, 409, 497, 503, 533, 583, 620, 622, 647, 650, 724, 725, 939, 942, 1145, 1242, 1367, 1421], "permittivity_that_each_adds": [0.0, 0.0, 0.47, 0.04, 0.01, 0.86, 0.01, 0.84, 0.02, 0.13, 0.39, 0.0, 0.03, 0.23, 0.07, 0.0, 0.71, 1.49, 0.17, 1.17, 0.33, 0.0, 0.05, 0.32, 0.09, 0.05, 0.02, 0.0, 0.01, 0.0, 0.0, 0.13, 0.0, 0.01, 0.0, 0.24, 0.0, 0.15, 0.0], "other_optical_frequencies_cm-1": [116, 122, 165, 166, 170, 177, 198, 207, 211, 216, 250, 280, 284, 287, 300, 316, 329, 331, 372, 377, 389, 394, 411, 413, 425, 442, 460, 477, 573, 574, 627, 632, 649, 652, 725, 726, 946, 951, 1145, 1261, 1393, 1424], "highest_polar_longitudinal_frequency_cm-1": 1468}, "ground_state": {"method": "r²SCAN+U", "program": "dft", "energy_above_hull_meV_per_atom": 0, "magnetic_order": "antiferromagnetic"}, "notes_on_the_results": {"notes": ["Of the 8.01 that the ions add to the mean permittivity, 1.49 comes from the vibration at 357 cm⁻¹ (kinetic energy 59% O, 24% Mg and 14% Ti), 1.17 from that at 381 cm⁻¹ (46% O, 38% Mg and 13% Ti) and 0.86 from that at 190 cm⁻¹ (79% O and 10% Mg). The lowest vibration that adds 0.1 or more is at 153 cm⁻¹ (51% O, 25% Mg and 23% Ti), and adds 0.47. The polar vibrations' mean frequency, weighted by what each adds and taken over inverse squares, is 271 cm⁻¹.", "The lowest optical vibration's kinetic energy is 46% O, 35% Ti and 16% Mg, and the highest one's 70% B and 29% O.", "The structure's symmetry forbids piezoelectricity.", "For comparison, the crystal was relaxed again and calculated wholly in PBEsol, with a U of 4 eV on Ti. Its volume there is 0.6% larger. Its gap on the k-mesh is then 2.91 eV. That gives a mean electronic permittivity of 3.58 and a static one of 10.6, with the lowest vibration at 99 cm⁻¹. That relaxation, and any run in PBEsol with phonons or Berry phases, count in this record's times, but not in its values.", "The remaining notes are on the crystal's structure and ground state.", "The crystal's relaxation began in space group Pnma with 28 atoms in the primitive cell, and didn't keep that symmetry."]}, "run_times": {"this_property": ["r²SCAN+U finite-difference Γ-point phonons with their ground state (56 atoms, 24 k-points, spin-polarised): 1.7 h on 16 vCPUs (Intel Xeon).", "r²SCAN+U single point with Berry-phase polarisation, 85 runs (56 atoms, 75 k-points, spin-polarised): 76 s to 7.0 min each on 16 vCPUs, summing to 5.2 h.", "HSE06 single point (56 atoms, 10 k-points, spin-polarised): 60 min on 16 vCPUs (Intel Xeon).", "HSE06 DFPT permittivity and Born charges with their ground state (56 atoms, 10 k-points, further k-points of its own for the field's response, spin-polarised): 31 min on 32 vCPUs (Intel Xeon).", "PBEsol+U single point, 3 runs (56 atoms, spin-polarised): from 25 s (20 k-points) to 88 s (81 k-points) on 16 vCPUs (Intel Xeon), summing to 2.5 min.", "PBEsol+U search for the lowest filling of the orbitals (56 atoms, 6 k-points, spin-polarised, light settings): 4.3 min on 16 vCPUs (Intel Xeon).", "PBEsol+U relaxation (56 atoms, 20 k-points, spin-polarised, 6 steps): 40 s on 16 vCPUs (Intel Xeon).", "PBEsol+U single point with band energies, 2 runs (56 atoms, 81 k-points, spin-polarised): 2.0 min (bands at 27 k-points) and 2.6 min (bands at 68 k-points) on 16 vCPUs (Intel Xeon).", "PBEsol+U DFPT Γ-point phonons, permittivity and Born charges with their ground state (56 atoms, 24 k-points, 24-point k-mesh for the field's response in a reduced basis, spin-polarised): 5.7 h on 32 vCPUs (Intel Xeon).", "Together these used 327 vCPU-hours."]}}